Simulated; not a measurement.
{"formula": "MoTe2", "space_group": "P6_3/mmc", "property": "a dopant's or impurity's charge states, levels and formation energy", "of": {"defect": "interstitial Cu"}, "series": ["Guests between the atoms in MoTe2 (P6_3/mmc)", "Cu between the atoms in different crystals"], "results": {"r²SCAN+rVV10": {"method": {"name": "r²SCAN+rVV10 supercell at one k-point, searched from several starting structures in PBEsol, corrected for its size, and set against HSE06's band edges, with the energies of the states that are stable or nearly so from a larger supercell of 114 atoms at four k-points", "program": "VASP 6.6.1 for the supercells and the alignment of the band edges, and our DFT code for the host's permittivities, gap in HSE06 and competing phases, with our own scripts for the search, the relaxations and the size correction", "known_error": "As it's run here, against 10 measured levels of interstitials (all in Si or Ge), this method was 0.08 eV off on average, or 7% of the gap (18% at worst), where guessing mid-gap is 27% off. Any that it didn't find in the gap (2) count as at its edge. That passed our mark. The tests of the method as it's run here weren't blind: the calculation, and our rules for which values count, were refined after results on those cases had been seen, though nothing was fitted to them. Formation energies were checked only for 8 interstitial 3d metals in Si, and were 0.43 eV (16%) from measured ones on average, and mostly too low.", "formation_energies": "They are VASP's, all lowered by 0.02 eV, which is our DFT code's difference from it on single points at a charge of +1, each with its own elements. That is because VASP's PAW files here are lighter."}, "values": {"host_band_gap_in_HSE06_eV": 1.19, "stable_charges": [1, 0], "transition_levels": [{"charges": "+1/0", "rests_on": "a hydrogen-like model with r²SCAN's band mass", "above_valence_band_eV": 1.16, "below_conduction_band_eV": 0.03, "kind": "shallow donor"}], "formation_energy_with_fermi_level_at_valence_band_top_eV": {"+1": 0.35, "0": 1.5, "-1": 2.86}, "formation_energy_with_fermi_level_in_mid_gap_eV": 0.94, "growth_for_these_energies": {"favours_the_defect": "most", "chemical_potentials_from_elements_at_0_K_eV": {"Cu": 0.0}, "in_equilibrium_with": ["elemental Cu"]}}, "bader_charges": {"method": "Bader's partition of r²SCAN+rVV10's density in our DFT code, on VASP's structures and spins, in units of e. They are usually much smaller than formal charges.", "by_the_cell's_charge": {"+1": {"guest": 0.18, "nearest_neighbours": [{"element": "Mo", "count": 1, "mean_charge": 0.69, "in_the_perfect_crystal": 0.68}, {"element": "Te", "count": 4, "mean_charge": -0.34, "in_the_perfect_crystal": -0.34}]}}}, "second_code": {"method": "Our DFT code repeated the stable states in r²SCAN+rVV10 as single points on VASP's structures and spins, with its own PAW files and its own energies of the elements. It then searched each for a lower electronic state, with the spin free and the atoms held. The structures, the band edges, any change in a larger supercell and any hydrogen-like estimate are taken from the first calculation, so those aren't checked.", "formation_energy_from_the_elements_in_mid_gap": {"VASP_eV": 0.96, "dft_eV": 0.94, "difference_as_percent": -2.4}, "search_by_charge": {"+1": "It found no state more than 0.05 eV lower."}}}, "HSE06": {"method": {"name": "HSE06 supercell at one k-point, with the atoms relaxed from where r²SCAN+rVV10 left them after a search in PBEsol, and corrected for its size, with r²SCAN+rVV10's changes of energy in a larger supercell of 114 atoms at four k-points", "program": "Our DFT code, after the semilocal runs in VASP 6.6.1, with our own scripts for the search, the relaxations and the size correction", "known_error": "As it's run here, against 9 measured levels of interstitials (all in Si or Ge), this method was 0.13 eV off on average, or 12% of the gap (28% at worst), where guessing mid-gap is 26% off. Any that it didn't find in the gap (2) count as at its edge. That missed our pass mark, since it lacked over a fifth of the levels. It gave no value for 1 more. The tests of the method as it's run here weren't blind: the calculation, and our rules for which values count, were refined after results on those cases had been seen, though nothing was fitted to them."}, "values": {"host_band_gap_eV": 1.21, "stable_charges": [1, 0], "transition_levels": [{"charges": "+1/0", "above_valence_band_eV": 0.96, "below_conduction_band_eV": 0.25, "doubt": "One of its states may have a widely spread carrier, so it is less sure"}]}}, "DD-RSH-CAM": {"method": {"name": "DD-RSH-CAM supercell at one k-point, with the atoms relaxed from where r²SCAN+rVV10 left them after a search in PBEsol, and corrected for its size, with r²SCAN+rVV10's changes of energy in a larger supercell of 114 atoms at four k-points", "program": "Our DFT code, after the semilocal runs in VASP 6.6.1, with our own scripts for the search, the relaxations and the size correction", "known_error": "As it's run here, against 9 measured levels of interstitials (all in Si or Ge), this method was 0.23 eV off on average, or 20% of the gap (54% at worst), and mostly too high, where guessing mid-gap is 26% off. Any that it didn't find in the gap (2) count as at its edge. That missed our pass mark, since it lacked over a fifth of the levels. It gave no value for 1 more. The tests of the method as it's run here weren't blind: the calculation, and our rules for which values count, were refined after results on those cases had been seen, though nothing was fitted to them."}, "values": {"host_band_gap_eV": 1.14, "stable_charges": [1, 0], "transition_levels": [{"charges": "+1/0", "above_valence_band_eV": 0.89, "below_conduction_band_eV": 0.25, "doubt": "One of its states may have a widely spread carrier, so it is less sure"}]}}}, "agreement": "The functionals r²SCAN+rVV10, HSE06 and DD-RSH-CAM agree that this defect can turn positive (a donor level), and that it is stable at a charge of +1 and 0. A level counts here however deep it is, and needn't dope the crystal. The one level that can be compared is (+1/0): r²SCAN+rVV10, HSE06 and DD-RSH-CAM put it 97%, 79% and 78% of the way up their gaps, and differ by 19% of the gap. In r²SCAN+rVV10 it is taken as shallow, with a hydrogen-like model's depth. These results aren't independent: the hybrids start from r²SCAN+rVV10's structures and spins, or from each other's, and try no other charge, and r²SCAN+rVV10 takes HSE06's band edges.", "formation_energy_from_the_elements_in_mid_gap": {"about": "The guest comes from its element at 0 K, and any atom that it replaces returns to its own, so no compound limits their chemical potentials. The Fermi level is in the middle of HSE06's gap, and each method has its own lowest charge there. The elements have r²SCAN's structures and magnetic orders in each method, but for weak moments and moves worth under 0.05 eV, and any change that r²SCAN found in a larger supercell is added in each. Unless it's noted otherwise, the r²SCAN and rev-vdW-DF2 values are VASP's, shifted by our DFT code's difference from it on single points in r²SCAN. The HSE06 value comes from the same code and supercells as its levels, with no dispersion forces. The rev-vdW-DF2 value comes from single points in VASP on r²SCAN's structures and spins, at each charge within 0.5 eV of the lowest in r²SCAN. HSE06's and rev-vdW-DF2's formation energies haven't been checked against measurements.", "r²SCAN+rVV10": {"program": "VASP, shifted towards our DFT code", "charge": 1, "energy_eV": 0.94}, "HSE06": {"program": "our DFT code", "charge": 1, "energy_eV": 0.86, "by_charge_with_fermi_level_at_valence_band_top_eV": {"+1": 0.26, "0": 1.22}}, "rev-vdW-DF2": {"program": "VASP, shifted towards our DFT code", "charge": 1, "energy_eV": 1.0}, "agreement": {"on_the_sign": "they agree", "spread_eV": 0.14, "spread_as_percent_of_the_mean_size": 15}}, "explaining_quantities": {"about": "These are for the first supercell, and the charges that came out stable, except those whose energy is only an estimate. Each functional relaxes from the last one's structure, and stops once it's predicted to gain under 8 meV more (16 in r²SCAN, after its first step), so distances may be a few hundredths of an Å off its own minimum, or still the last one's. One k-point can split bonds that should be equal, by as much as 6% for a soft centre in a narrow gap, and so a splitting of that size doesn't show a real distortion. A guest's move off its site may be false too. Orbitals are Kohn–Sham ones at the supercell's one k-point, which misses the band edges, and count from that functional's own valence-band top with no correction for the cell's charge, so they aren't transition levels. The nearest atoms needn't all be bonded.", "host_band_edges_on_r²SCAN+rVV10's_structure_with_the_mean_potentials_aligned": {"r²SCAN+rVV10": {"valence_band_top_eV": 0.0, "conduction_band_bottom_eV": 0.86}, "HSE06": {"valence_band_top_eV": -0.25, "conduction_band_bottom_eV": 0.94}}, "host_static_permittivity_in_r²SCAN_principal_values": [8.9, 20.4, 20.4], "r²SCAN+rVV10": {"moments_and_shares": "within VASP's atomic spheres", "by_charge": {"+1": {"no_atom_moved_in_this_functional": true, "nearest_atoms_Å": {"Te": [2.46, 2.49, 2.5, 2.51], "Mo": [2.87]}, "largest_move_of_a_host_atom_Å": 0.17, "the_cell's_moment_μB": 0, "highest_filled_orbital": {"eV": -0.13, "percent_on_the_guest": 1}, "lowest_empty_orbital": {"eV": 1.04, "percent_on_the_guest": 1}}}}, "HSE06": {"moments_and_shares": "Hirshfeld's and Voronoi's, in our DFT code", "by_charge": {"+1": {"no_atom_moved_in_this_functional": true, "nearest_atoms_Å": {"Te": [2.48, 2.5, 2.51, 2.52], "Mo": [2.87]}, "largest_move_of_a_host_atom_Å": 0.17, "the_cell's_moment_μB": 0, "highest_filled_orbital": {"eV": -0.14, "percent_on_the_guest": 1}, "lowest_empty_orbital": {"eV": 1.4, "percent_on_the_guest": 2}}, "0": {"nearest_atoms_Å": {"Te": [2.48, 2.52, 2.53, 2.53], "Mo": [2.9]}, "largest_move_of_a_host_atom_Å": 0.23, "the_cell's_moment_μB": 1, "moment_on_the_guest_μB": 0.0, "highest_filled_orbital": {"eV": 0.43, "percent_on_the_guest": 0}, "lowest_empty_orbital": {"eV": 1.41, "percent_on_the_guest": 1}}}}, "DD-RSH-CAM": {"moments_and_shares": "Hirshfeld's and Voronoi's, in our DFT code", "by_charge": {"+1": {"nearest_atoms_Å": {"Te": [2.48, 2.53, 2.54, 2.54], "Mo": [2.97]}, "largest_move_of_a_host_atom_Å": 0.18, "the_cell's_moment_μB": 0, "highest_filled_orbital": {"eV": -0.11, "percent_on_the_guest": 0}, "lowest_empty_orbital": {"eV": 1.35, "percent_on_the_guest": 2}}, "0": {"nearest_atoms_Å": {"Te": [2.49, 2.54, 2.55, 2.55], "Mo": [2.94]}, "largest_move_of_a_host_atom_Å": 0.23, "the_cell's_moment_μB": 1, "moment_on_the_guest_μB": -0.01, "highest_filled_orbital": {"eV": 0.41, "percent_on_the_guest": 0}, "lowest_empty_orbital": {"eV": 1.35, "percent_on_the_guest": 1}}}}}, "structure": {"host": {"relaxed_in": "r²SCAN+rVV10", "relaxed_by": "our DFT code", "cell": {"a": 3.542, "c": 14.181}, "sites": [["Mo", "2c", "1/3", "2/3", 0.25], ["Te", "4f", "1/3", "2/3", 0.6235]], "starting_structure": "a measured one from the Crystallography Open Database"}, "defect_in_r²SCAN+rVV10": {"supercell_vectors_Å": [[10.627, 0.0, 0.0], [5.313, 9.203, 0.0], [0.0, 0.0, 14.181]], "the_16_nearest_atoms_from_the_guest_by_charge_Å": {"+1": [["Te", 0.02, 0.01, -2.46], ["Te", -1.89, -1.1, 1.19], ["Te", 0.03, 2.21, 1.17], ["Te", 1.93, -1.08, 1.18], ["Mo", 0.01, 0.0, 2.87], ["Te", -3.53, 0.0, -2.35], ["Te", -1.76, -3.07, -2.35], ["Te", -1.76, 3.08, -2.35], ["Te", -3.53, 2.06, 1.19], ["Te", 0.02, -4.09, 1.19], ["Te", 1.8, -3.07, -2.35], ["Te", 1.8, 3.08, -2.35], ["Te", 3.57, 0.01, -2.35], ["Te", 3.58, 2.07, 1.19], ["Mo", -1.79, -1.04, -4.16], ["Mo", -3.55, 0.03, 3.0]]}}}, "notes": {"on all the methods": ["Charges from +3 to −1 were calculated, in a supercell of 54 atoms whose images lie 10.6 Å apart. There, at one mean-value k-point, away from Γ, VASP relaxed 54 defect structures with PBEsol, and then, with r²SCAN+rVV10, the best at each charge that the defect held. A relaxation stops, often at its first step in the second functional, once it is predicted to gain under 4 meV more in the first or 8 meV in the second (16 after its first step), and that gain is counted. One that runs out of steps may have up to 50 meV left. The size correction (after Kumagai and Oba) uses a static permittivity of 9 to 20 by axis. Of the structures in PBEsol, 36 began from random places, at charges of +1, 0 and −1. Where PBEsol left other forms near the best there, the lowest few were relaxed in r²SCAN+rVV10 too. Last, three in PBEsol began from the best structure of a nearby charge. That stage found no clearly lower state that is counted.", "Only its likeliest places and some random ones were calculated, so a lower one may have been missed.", "A guest that takes a host atom's site, and leaves that atom between the others, can count as this defect too, but the search often misses such forms. The values aren't compared with those of the two as separate defects, which may cost less.", "Only the nearest neighbours are listed, so longer bonds may be left out.", "Every value leaves out spin–orbit coupling, which in r²SCAN+rVV10 hardly changes the host's gap.", "The host was relaxed with its symmetry kept. On a coarser k-mesh that both codes took, VASP's gap with the supercell's PAW files differs from our DFT code's in HSE06 by −0.004 eV (−0.3%), and in DD-RSH-CAM by +0.008 eV (+0.7%).", "DD-RSH-CAM's share of exact exchange comes from the electronic permittivity in r²SCAN, and wasn't made self-consistent. Fitted to the screening in the random-phase approximation on r²SCAN's bands, its inverse range is 1.32 Å⁻¹.", "The search can still miss a lower structure. In 91 settled defects of a random sample, twelve further random starting structures at each charge that they held lowered the least energy at some Fermi level by over 0.1 eV in 11, in r²SCAN's first supercell. The median of those falls was 0.4 eV (17% of the gap), and the largest 1.9 eV. Counting unstable charges too, 27 of 424 states fell by over 0.1 eV. This record's values include no such further random structures.", "To scale any error here, 0.1 eV is 8.4% of this crystal's gap in HSE06. The tests and other runs of ours that the methods' notes cite mostly used earlier builds of the programs."], "on r²SCAN+rVV10": ["Aligned by the mean electrostatic potential, HSE06's valence-band top lies 0.25 eV below r²SCAN+rVV10's, and its conduction-band bottom 0.08 eV above r²SCAN+rVV10's, whose gap is 0.86 eV with the supercell's settings. Unless it is said below, a deep level stays put while those edges move, so its depth changes by that edge's shift.", "With r²SCAN+rVV10, VASP also relaxed the states that are stable or nearly so in a larger supercell, of 114 atoms whose images lie 15.4 Å apart, and corrected them likewise. That changed their energies by 0.00 eV at +1 and −0.04 eV at −1. In that cell they and the perfect crystal were last relaxed with four k-points in place of one, which by itself changed their energies by up to 0.01 eV, except that a state with a trapped or a widely spread carrier kept one, and takes that change from a state without it. One more state was run in that cell, but at a charge of 0 in a form that isn't r²SCAN+rVV10's stable one, a carrier that was held in the first cell didn't stay localised there by our test, which can be too strict, so its energy is less sure. The results include those changes, while the structures are the first cell's. Any other charge takes the change of the nearest one that was repeated. Counting from the valence-band top, the first cell alone gave (+1/0) shallow, about 0.03 eV from the conduction-band bottom by a hydrogen-like model.", "The level (+1/0) is shallow: no deeper state of its electron was found by a search that began in PBEsol, and a hydrogen-like model with a calculated band mass of 0.53 free-electron masses binds it by roughly 0.03 eV. No negative state was found to be stable in the gap (though the crossing (+1/−1) lies only 0.07 eV inside the conduction band).", "At a charge of +1, it has 4 Te at 2.46 to 2.51 Å and 1 Mo at 2.87 Å.", "At a charge of −1 it or the atoms near it can rearrange, but the best such structure that was found misses being stable by 0.16 eV where it comes nearest: it has 6 Te at 2.69 to 2.72 Å.", "Each layer's mean position in its plane was held, since in a supercell one defect can make whole layers slide, as it couldn't in a large crystal. Where Cu has a partly filled d or f shell, its levels are less sure, since r²SCAN misplaces such a shell.", "The chemical potentials rest on energies at 0 K in r²SCAN+rVV10, by our DFT code, of the elements, the host and any competing phases, each relaxed within its symmetry and searched for lower magnetic states in small cells. Those phases were picked from lists of known and predicted crystals by earlier calculations and learned potentials' estimates, so one may have been missed. Unmeasured cells that seem to be only the host with a little of the guest weren't counted."], "on HSE06": ["Our DFT code then relaxed the perfect cell and four of the defect's structures in HSE06, on the same lattice but without dispersion forces. The perfect cell's atoms moved by up to 0.02 Å, which gained 0.14 eV, and the defect's structures were given the same moves beforehand. The valence-band top and the gap of 1.21 eV are HSE06's by our DFT code for the crystal's own cell, whose atoms were relaxed likewise, but on a k-mesh and with its symmetry kept. That widened the gap by 0.02 eV.", "A carrier that is widely spread in r²SCAN isn't shown to be localised in the hybrid. Such an electron's level is less sure, and for interstitial 3d metals in Si has come out too shallow.", "At each structure's end our DFT code searched for a lower electronic state, with the net spin free. The atoms were held in that search, so it can miss a state that is lower only once they have moved. At a charge of −1 that search didn't finish.", "With r²SCAN+rVV10, VASP also relaxed the states that are stable or nearly so in a larger supercell, of 114 atoms whose images lie 15.4 Å apart, and corrected them likewise. That changed their energies by 0.00 eV at +1 and −0.04 eV at −1. In that cell they and the perfect crystal were last relaxed with four k-points in place of one, which by itself changed their energies by up to 0.01 eV, except that a state with a trapped or a widely spread carrier kept one, and takes that change from a state without it. One more state was run in that cell, but at a charge of 0 in a form that isn't r²SCAN+rVV10's stable one, a carrier that was held in the first cell didn't stay localised there by our test, which can be too strict, so its energy is less sure. HSE06 wasn't run in that cell, and its energies at those charges are given the same changes. Any other charge takes the change of the nearest one that was repeated.", "As the Fermi level rises through the gap, the defect's charge goes from +1 to 0. (+1/0) lies 0.96 eV above the valence-band top and 0.25 eV below the conduction-band bottom. No negative state was found to be stable in the gap (though the crossing (0/−1) lies only 0.23 eV inside the conduction band).", "Counting from the valence-band top, the study from r²SCAN+rVV10's energies, in HSE06's gap of 1.19 eV on r²SCAN's structure, has (+1/0) shallow, about 0.03 eV from the conduction-band bottom by a hydrogen-like model.", "At a charge of +1, it has 4 Te at 2.48 to 2.52 Å and 1 Mo at 2.87 Å. At a charge of 0, with one unpaired electron and 75% of the atoms' spin on three Mo, it has 4 Te at 2.48 to 2.53 Å and 1 Mo at 2.90 Å.", "At a charge of −1 it can rearrange, but the best such structure that was found misses being stable by 0.23 eV where it comes nearest: it has 6 Te at 2.70 to 2.73 Å.", "The defect's own relaxation in HSE06 gained 0.00 eV at +1, 0.09 eV at 0 and 0.00 eV at −1.", "The following capture's numbers are only for information, and aren't settled, since a carrier has a wide orbital, which so small a cell confines. At a charge of 0 the defect can capture a hole from the valence-band top, which frees 0.96 eV. The atoms then move, by 3.3 amu^½ Å in mass-weighted distance, and give 0.28 eV to phonons, so the emission peaks at 0.67 eV. By the forces that set off that motion, the phonons' mean energy is 20 meV, and so the Huang–Rhys factor is 14. That makes the band 0.18 eV wide at half its height in the cold, and 0.29 eV at 300 K. The two states' parabolas cross 0.40 eV up, which is the classical barrier to capture without light. Any error in HSE06's gap passes into these energies.", "Each layer's mean position in its plane was held, since in a supercell one defect can make whole layers slide, as it couldn't in a large crystal. Where Cu has a partly filled d or f shell, its levels are less sure, since its starting structures and spins come from semilocal functionals, and a hybrid too can misplace such a shell."], "on DD-RSH-CAM": ["Our DFT code then relaxed the perfect cell and four of the defect's structures in DD-RSH-CAM, on the same lattice but without dispersion forces. The perfect cell's atoms moved by up to 0.02 Å, which gained 0.09 eV, and the defect's structures were given the same moves beforehand. The valence-band top and the gap of 1.14 eV are DD-RSH-CAM's by our DFT code for the crystal's own cell, whose atoms were relaxed likewise, but on a k-mesh and with its symmetry kept. That widened the gap by 0.01 eV. DD-RSH-CAM's share of exact exchange falls from 100% at short range to 6% at long range, which is the inverse of the crystal's electronic permittivity, and is half way between at 0.4 Å. Where a band edge is made of d levels whose shell isn't full, DD-RSH-CAM's gap can be far too wide: by 1 to 3 eV in the monoxides from MnO to NiO (Liu et al., 2020, J. Phys.: Condens. Matter 32, 015502). In our tests it is 0.7 eV too wide in TiO₂, whose shell is empty, and in LiCoO₂, whose cobalt has no moment, it is 6.5 eV where HSE06 gives 4.2.", "A carrier that is widely spread in r²SCAN isn't shown to be localised in the hybrid. Such an electron's level is less sure, and for interstitial 3d metals in Si has come out too shallow.", "At each structure's end our DFT code searched for a lower electronic state, with the net spin free. The atoms were held in that search, so it can miss a state that is lower only once they have moved. At a charge of −1 it found a state 0.05 eV lower, with a net moment of 0.0 μB, which isn't counted, since the host's atoms take moments in it.", "With r²SCAN+rVV10, VASP also relaxed the states that are stable or nearly so in a larger supercell, of 114 atoms whose images lie 15.4 Å apart, and corrected them likewise. That changed their energies by 0.00 eV at +1 and −0.04 eV at −1. In that cell they and the perfect crystal were last relaxed with four k-points in place of one, which by itself changed their energies by up to 0.01 eV, except that a state with a trapped or a widely spread carrier kept one, and takes that change from a state without it. One more state was run in that cell, but at a charge of 0 in a form that isn't r²SCAN+rVV10's stable one, a carrier that was held in the first cell didn't stay localised there by our test, which can be too strict, so its energy is less sure. DD-RSH-CAM wasn't run in that cell, and its energies at those charges are given the same changes. Any other charge takes the change of the nearest one that was repeated.", "As the Fermi level rises through the gap, the defect's charge goes from +1 to 0. (+1/0) lies 0.89 eV above the valence-band top and 0.25 eV below the conduction-band bottom. No negative state was found to be stable in the gap (though the crossing (0/−1) lies only 0.13 eV inside the conduction band).", "Counting from the valence-band top, the study from r²SCAN+rVV10's energies, in HSE06's gap of 1.2 eV, has (+1/0) shallow, about 0.03 eV from the conduction-band bottom by a hydrogen-like model.", "At a charge of +1, it has 4 Te at 2.48 to 2.54 Å and 1 Mo at 2.97 Å. At a charge of 0, with one unpaired electron and 68% of the atoms' spin on three Mo, it has 4 Te at 2.49 to 2.55 Å and 1 Mo at 2.94 Å.", "At a charge of −1 it can rearrange, but the best such structure that was found misses being stable by 0.13 eV where it comes nearest: it has 6 Te at 2.72 to 2.74 Å.", "The defect's own relaxation in DD-RSH-CAM gained 0.03 eV at +1, 0.11 eV at 0 and 0.01 eV at −1.", "The following capture's numbers are only for information, and aren't settled, since a carrier has a wide orbital, which so small a cell confines. At a charge of 0 the defect can capture a hole from the valence-band top, which frees 0.89 eV. The atoms then move, by 3.1 amu^½ Å in mass-weighted distance, and give 0.23 eV to phonons, so the emission peaks at 0.66 eV. By the forces that set off that motion, the phonons' mean energy is 20 meV, and so the Huang–Rhys factor is 12. That makes the band 0.16 eV wide at half its height in the cold, and 0.26 eV at 300 K. The two states' parabolas cross 0.47 eV up, which is the classical barrier to capture without light. Any error in DD-RSH-CAM's gap passes into these energies.", "Each layer's mean position in its plane was held, since in a supercell one defect can make whole layers slide, as it couldn't in a large crystal. Where Cu has a partly filled d or f shell, its levels are less sure, since its starting structures and spins come from semilocal functionals, and a hybrid too can misplace such a shell."]}, "run_times": ["HSE06 single point, with a search for lower states, in our DFT code, 2 runs (54 to 55 atoms): 190 to 1,661 s each on 8 vCPUs (AMD EPYC, Intel Xeon).", "HSE06 relaxation, with a search for lower states, in our DFT code, 5 runs (54 to 55 atoms): 544 to 11,146 s each on 8 vCPUs (Intel Xeon).", "HSE06 band edges of the host in our DFT code, 2 runs (6 atoms): 15 to 16 s each on 16 vCPUs (AMD EPYC, Intel Xeon).", "HSE06 relaxation of the host's own cell in our DFT code (6 atoms): 12 s on 8 vCPUs (AMD EPYC).", "DD-RSH-CAM single point, with a search for lower states, in our DFT code, 2 runs (54 to 55 atoms): 687 to 1,294 s each on 8 vCPUs (Intel Xeon).", "DD-RSH-CAM relaxation, with a search for lower states, in our DFT code, 5 runs (54 to 55 atoms): 1,192 to 10,466 s each on 8 vCPUs (AMD EPYC, Intel Xeon).", "DD-RSH-CAM band edges of the host in our DFT code, 2 runs (6 atoms): 11 to 21 s each on 16 vCPUs (AMD EPYC).", "DD-RSH-CAM relaxation of the host's own cell in our DFT code (6 atoms): 12 s on 8 vCPUs (AMD EPYC).", "HSE06 single point of a reference in our DFT code (1 atoms): 14 s on 8 vCPUs (AMD EPYC).", "r²SCAN+rVV10 single point, with a search for lower states, in our DFT code, 2 runs (54 to 55 atoms): 200 to 304 s each on 8 vCPUs (AMD EPYC, Intel Xeon).", "r²SCAN+rVV10 single point of a reference in our DFT code (1 atoms): 3 s on 8 vCPUs (AMD EPYC)."]}